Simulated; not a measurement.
{"formula": "CsCrSnS4", "space_group": "Pm", "property": "Mössbauer parameters", "of": {"nucleus": "119Sn"}, "method": {"name": "r²SCAN+rVV10", "program": "dft", "known_error": "In our tests its isomer shifts missed 27 measured ones by 0.12 mm/s on average, and its splittings were typically a quarter off, and too large for tin(II)."}, "notes": ["The parameters are for atoms at rest. Velocities are for the γ ray of 23.87 keV. The splitting has the sign of eQVzz, for the excited level's tabulated quadrupole moment Q of −132 mb (Stone, IAEA, INDC(NDS)-0833, 2021).", "The hyperfine field rests on the calculated magnetic order, leaves out its orbital and dipolar parts, and isn't given as a value. At Sb in Pd₂MnSb it was 15% too large (Phys. Rev. C 13, OSTI 7362589).", "The isomer shift is against CaSnO₃ or SnO₂, from the density at the nucleus by a straight line that is fitted to the measured shifts of 27 sites. How well it ranks similar crystals hasn't been tested.", "Spin–orbit coupling is left out, which can move the gradients at and beside Sn. In our tests it moved some heavy elements' by next to nothing, and Bi's in Bi₂Se₃ by over half.", "The gradients are those of the magnetic state, whose order, uneven filling of the orbitals or slight distortion can give a site a gradient or an asymmetry that the structure's symmetry forbids.", "The remaining notes are on the crystal's structure and ground state.", "Without a U, the gap in r²SCAN+rVV10 of a compound with moments on an open d shell can be several times too narrow.", "r²SCAN+rVV10 can choose the wrong magnetic order, or give one to a crystal that really has none."], "structure": {"cell": {"a": 6.187, "b": 3.676, "c": 8.484, "beta": 104.72}, "sites": [["Cs", "1a", 0, 0, 0], ["Cr", "1a", 0.1292, 0, 0.5045], ["Sn", "1b", 0.6297, 0.5, 0.5033], ["S", "1a", 0.5097, 0, 0.6763], ["S", "1a", 0.7479, 0, 0.331], ["S", "1b", 0.0345, 0.5, 0.6648], ["S", "1b", 0.226, 0.5, 0.344]], "relaxed_in": "r²SCAN+rVV10", "starting_structure": "a calculated one, made by putting other elements into a structure from the Materials Project or the Crystallography Open Database and relaxing it with the learned potential PET-OMat"}, "values": {"sites": {"Sn": {"isomer_shift_mm_per_s": 1.17, "quadrupole_splitting_mm_per_s": 0.27, "Vzz_1e21_V_per_m2": -3.18, "asymmetry": 0.33, "Vzz_axis": "towards a neighbouring S", "contact_hyperfine_field_T": null}}}, "ground_state": {"method": "r²SCAN+rVV10", "program": "dft", "energy_above_hull_meV_per_atom": 0, "magnetic_order": "antiferromagnetic"}, "notes_on_the_results": {"notes": ["At Sn the calculation gives a contact hyperfine field of size 0.4 T.", "By Löwdin's projections, Sn's valence shell holds 1.17 s and 1.98 p electrons, of which the p orbital along the axis of Vzz holds 0.67 electrons, and the two across it 0.66 each on average. These counts move charge from anions to cations, so they compare only between sites with like neighbours, and to about 0.03 electron. In our tests an imbalance of under 0.2 electron followed the gradient poorly. In a few test crystals an s electron was worth about +3.6 mm/s of shift, and a p electron −0.4."]}, "run_times": {"this_property": ["r²SCAN+rVV10 single point with electric field gradients (14 atoms, 108 k-points, spin-polarised): 61 s on 16 vCPUs (Intel Xeon).", "r²SCAN+rVV10 single point (14 atoms, 108 k-points, spin-polarised): 90 s on 16 vCPUs (Intel Xeon).", "Together these used 40 vCPU-minutes."]}}